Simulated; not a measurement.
{"formula": "Bi2(SO4)(TeO3)2", "space_group": "C2/c", "property": "point defect", "of": {"defect": "N on O's site", "site": ["O", "8f", 0.2013, 0.3879, 0.0056]}, "method": {"name": "HSE06 supercell at one k-point, with the atoms held where r²SCAN left them after a search in PBEsol, and corrected for its size", "program": "VASP 6.6.1, with our DFT code for the band gap and the permittivities, and pydefect 0.10.1 for the correction", "known_error": "Only two deep acceptors' levels were checked, which were 0.06 and 0.13 eV deeper than measured."}, "notes": ["In such a compound of Bi, HSE06's gap may be too wide as well as too narrow, and the levels' depths err with it.", "The remaining notes are on the crystal's structure and ground state.", "With spin–orbit coupling a gap in r²SCAN is usually too narrow, so it needn't be nearer the real one than the gap without."], "caution": "Some of these results are doubtful; see the notes after them.", "structure": {"cell": {"a": 15.829, "b": 7.563, "c": 8.117, "beta": 112.79}, "sites": [["Bi", "8f", 0.1814, 0.1479, 0.1436], ["Te", "8f", 0.1139, 0.4263, 0.4647], ["S", "4e", 0, 0.8979, 0.25], ["O", "8f", 0.0128, 0.214, 0.9083], ["O", "8f", 0.0833, 0.0093, 0.2988], ["O", "8f", 0.1244, 0.3703, 0.2461], ["O", "8f", 0.1957, 0.2665, 0.6218], ["O", "8f", 0.2013, 0.3879, 0.0056]], "relaxed_in": "r²SCAN", "starting_structure": "a calculated one from the Materials Cloud three-dimensional crystals database, as copied in the data set Massive Atomic Diversity"}, "values": {"host_band_gap_eV": 4.94, "stable_charges": null, "transition_levels": [{"charges": "+3/-1", "above_valence_band_eV": 1.76, "below_conduction_band_eV": 3.18}, {"charges": "-1/-3", "above_valence_band_eV": null, "below_conduction_band_eV": null}]}, "ground_state": {"method": "r²SCAN", "program": "our DFT code", "energy_above_hull_meV_per_atom": 0, "magnetic_order": "none"}, "notes_on_the_results": {"notes": ["Charges from +3 to −3 were calculated, in a supercell of 90 atoms whose images lie 9.6 Å apart. There, at one mean-value k-point, away from Γ, VASP relaxed 26 defect structures with PBEsol, and then, with r²SCAN, the best at each charge that the defect held. A relaxation stops, often at its first step in the second functional, once it is predicted to gain under 4 meV more in the first or 8 meV in the second, and that gain is counted. One that runs out of steps may have up to 50 meV left. The size correction (after Kumagai and Oba) uses a static permittivity of 14 to 21 by axis. Of three sites it is on the one that is lowest at a charge of −1, by 0.28 and 0.37 eV in PBEsol. Its other charges were started only there, and on another site its levels may differ. Of the five sites that O has, only three were calculated.", "VASP then ran HSE06 on seven of the defect's structures and on the perfect cell, with the atoms held. Those are the states that were stable in r²SCAN or might become so, and the hybrid hasn't tested any other charge. The valence-band top is the perfect cell's highest level, moved by r²SCAN's step from its k-point to the true top, and the gap of 4.9 eV is HSE06's by our DFT code. These values leave out spin–orbit coupling, which narrows the ground state's gap by 0.38 eV.", "The study in r²SCAN has these doubts. At a charge of −3, but for the move of the conduction-band bottom to HSE06's, electrons are bound hardly more deeply than in the perfect crystal, if at all, and may lie on the host. So that charge isn't counted. Whether a charge more negative than −1 is stable isn't known, since that turns on an energy that this method can't give. The hybrid ran only on its structures, so a level beside a charge of −3 isn't settled here either.", "As the Fermi level rises through the gap, the defect's charge seems to go from +3 to −1, then −3. (+3/−1) lies 1.76 eV above the valence-band top and 3.18 eV below the conduction-band bottom. It takes more than one electron at once (negative U), and there the charge +2 lies 0.05 eV higher, +1 lies 0.25 eV higher and 0 lies 0.32 eV higher. (−1/−3) isn't settled, and came out 3.96 eV above the valence-band top and 0.98 eV below the conduction-band bottom. It takes more than one electron at once (negative U), and there the charge −2 lies 0.44 eV higher.", "Counting from the valence-band top, the study from r²SCAN's energies, in the same gap, has (+3/−1) at 1.71 eV; (−1/−3) at 3.92 eV. Not all of that study's levels are settled.", "At a charge of −1, it has 1 Te at 1.94 Å and 2 Bi at 2.21 to 2.33 Å, where O had 1 Te at 1.91 Å and 1 Bi at 2.22 Å, and lies 0.3 Å off the site. At a charge of −3, it has 1 Te at 2.02 Å and 2 Bi at 2.25 to 2.33 Å, where O had 1 Te at 1.91 Å and 1 Bi at 2.22 Å, and lies 0.5 Å off the site, and 2 O atoms have moved 0.7 to 0.9 Å off their sites. At a charge of +3, it has 1 O at 1.20 Å, where O had 1 Te at 1.91 Å and 1 Bi at 2.22 Å (of which 1 Bi is now 2.67 Å away and 1 Te is now 2.29 Å away), and lies 1.4 Å off the site, and one Bi atom has moved 0.9 Å away from the defect's site.", "At a charge of −3 at least one starting structure didn't settle, or rearranged the whole cell, and is left out.", "No charge more positive than +3 was calculated, though it may reach one, so a level may be missing. Only the nearest neighbours are listed, so longer bonds may be left out.", "The remaining notes are on the crystal's structure and ground state.", "Without spin–orbit coupling, a wide gap in r²SCAN of an oxide of Bi is typically within about 10% of the measured edge of absorption."]}, "run_times": {"this_property": ["Our DFT code, r²SCAN single point (30 atoms, 3×3×3 k-mesh): 16 s on 4 vCPUs (AMD EPYC).", "Our DFT code, HSE06 single point with band energies (30 atoms, 16 k-points, bands at 2 k-points): 2.5 min on 16 vCPUs (AMD EPYC).", "Our DFT code, r²SCAN single point with band energies (30 atoms, 48 k-points, bands at 4 k-points): 12 s on 16 vCPUs (AMD EPYC).", "Our DFT code, r²SCAN DFPT Γ-point phonons, permittivity and Born charges with their ground state (30 atoms, 3×3×3 k-mesh, further k-points of its own for the field's response): 1.8 min on 16 vCPUs (AMD EPYC).", "Our DFT code, r²SCAN DFPT Γ-point phonons with their ground state (30 atoms, 100 k-points): 4.0 min on 16 vCPUs (AMD EPYC).", "pydefect, finite-size charge corrections, 35 runs: 2 to 3 s each on 4 vCPUs, summing to 80 s.", "Its runs, timed or not, include those on the perfect crystal, and the semilocal search for the defect's structures."]}}